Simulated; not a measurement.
{"material": "amorphous SiO₂/largely crystalline HfO₂ with an oxide layer of 75% Zr and 25% Ge", "family": "dipole layers between amorphous silica and largely crystalline hafnia", "design": {"dopant": "Zr", "codopant": "Ge", "share": 25}, "added_cations_1e14_per_cm2": {"Ge": 1.81, "Zr": 5.44}, "method": "Learned potentials made this structure. NEP89 quenched the two films, and PET-MAD relaxed them, and then, with every mass set to 25 u, melted the middle of the stack at 5000 K, held it at 3200 K for 4.5 ps, cooled it to 1400 K in 9 ps and then to 100 K, and relaxed it. r²SCAN at 500 eV (PAW, Γ point, dipole correction) then relaxed it for up to 12 steps, towards 0.12 eV/Å. Atoms tagged 0 stayed where the potentials put them, and those tagged 2 moved as one body. The undoped stacks' and crystalline oxides' values were calculated beforehand in the DFT code, with the same PAW files. A threshold shift is the vacuum step of a blank, which is the same stack with a layer of HfO₂, less this stack's.", "check_against_measurements": "This method missed its check: for six elements, differences between mean shifts were 0.32 V off, where 0.25 was allowed and predicting no change gives 0.44. That supports a large change's direction, and not its size. The other quantities are unchecked. No measured shift was compared for Ge. No measured shift was compared for Zr.", "limits": "There is no silicon channel, gate metal or fixed charge, and the layer was put at the interface by hand. The potentials have no explicit long-range electrostatics. PET-MAD's energies favour large dipoles more than r²SCAN's do, so it probably exaggerates differences between layers. The slab's free faces can set its gap. The melt's height is fixed by an assumed volume for each oxide, which the added thickness mostly repeats.", "note": "This is one small glass. Its step scatters from glass to glass by 0.6 to 1.2 V, depending on the layer, so only the mean of many is a prediction. A state's shares are as the DFT code divides it among the atoms, and another division would give other shares.", "zero_of_the_shifts": "The blank only adds HfO₂ to HfO₂, which should shift nothing, yet its vacuum step lies 0.26 ± 0.05 V from that of the stack with no layer, for an unknown cause. So the zero of these shifts is unsure by about that much, and those from the blank were mostly more negative than the measured ones. This layer's mean shift is negative from the blank and positive from the stack with no layer, so the calculation doesn't show which way it moves a threshold.", "threshold_shift_of_all_cells_V": {"mean": -0.097, "standard_error": 0.07, "cells": 127, "mean_from_the_stack_with_no_layer": 0.168}, "r2SCAN": {"vacuum_step_hafnia_less_silica_eV": -1.719, "slab_gap_eV": 4.287, "highest_filled_state_shares": {"Si": 0.0, "O": 0.96, "Hf": 0.01, "Ge": 0.01, "Zr": 0.01}, "lowest_empty_state_shares": {"Si": 0.0, "O": 0.43, "Hf": 0.47, "Ge": 0.01, "Zr": 0.09}, "threshold_shift_V": -0.303, "largest_force_left_eV_per_angstrom": 0.119, "dopants": {"Ge": {"effective_coordination_number": 4.12, "oxygen_bond_angstrom": 1.796, "share_of_its_oxygens_on_Si": 0.11, "share_of_its_oxygens_on_Hf": 1.0}, "Zr": {"effective_coordination_number": 4.52, "oxygen_bond_angstrom": 2.035, "share_of_its_oxygens_on_Si": 0.42, "share_of_its_oxygens_on_Hf": 0.58}}, "Si_O_Si_bridges": 41, "oxygens_on_one_Si": 14, "O_O_bonds": 0}, "structure_from_the_learned_potentials": {"cell_angstrom": [10.5, 10.5, 29.0], "elements": "Si O Si O Si O Si Si O O O Si O Si O O O Si O O O O Si O Si O O O O Si O O O O O O Si Si Si Si Si O O O O O Si O O O O O O O O O Si O O O Si Si O O O Si O Si O O Si Si O O Hf Hf O O Hf O Hf O O O O Hf Hf O Hf O Hf O O Hf O O O O O Hf O Hf O O O O Hf O O O O Hf O O Hf O O Hf Hf O O Hf O Hf Hf O Hf O O O Hf O O O Hf O O O O O O Hf Hf O O O O O Ge O O O O Zr O Zr O Ge Zr O O Zr Zr Zr O O O O", "tags": "010100001111110111111101100110010010111010000111100000100001010011010010121221122121122112221112211121211111221211112211122212121221221222121222111111111111111111111111", "positions_angstrom": [[3.743, 9.258, 7.212], [3.864, 9.939, 11.806], [0.996, 9.025, 6.37], [5.54, 2.375, 11.0], [5.669, 6.847, 7.378], [3.729, 0.395, 7.425], [1.188, 6.043, 6.051], [9.689, 3.949, 5.819], [9.354, 0.835, 14.406], [10.181, 6.628, 11.907], [9.06, 0.267, 10.254], [7.732, 10.392, 9.382], [1.281, 7.639, 10.147], [1.606, 2.355, 11.536], [6.398, 7.084, 8.803], [5.529, 4.063, 13.172], [7.214, 1.948, 12.966], [5.711, 2.514, 12.612], [0.39, 5.027, 9.947], [6.509, 10.032, 10.343], [4.533, 4.645, 10.358], [3.412, 1.831, 15.931], [3.985, 4.706, 6.172], [9.205, 3.448, 13.801], [3.381, 0.449, 12.975], [5.349, 4.508, 5.246], [6.988, 3.467, 7.08], [0.383, 2.121, 10.49], [1.982, 1.104, 12.488], [10.188, 5.199, 8.485], [9.614, 4.097, 7.446], [4.545, 1.575, 13.243], [8.946, 6.193, 8.769], [3.477, 3.138, 6.41], [2.247, 5.846, 11.727], [4.702, 2.614, 8.492], [8.358, 2.046, 14.121], [8.64, 6.898, 12.292], [4.413, 3.078, 10.046], [4.295, 1.884, 7.108], [0.309, 3.938, 13.974], [2.595, 9.152, 6.062], [4.532, 5.652, 7.422], [8.241, 4.316, 5.114], [0.747, 9.041, 7.981], [2.915, 2.693, 10.63], [0.925, 6.251, 10.928], [8.183, 8.926, 8.689], [7.884, 5.649, 12.973], [8.18, 1.117, 6.076], [0.695, 7.567, 5.703], [9.844, 1.242, 8.085], [0.072, 10.287, 5.882], [0.232, 5.026, 5.233], [1.248, 10.342, 9.884], [2.716, 5.594, 5.647], [6.854, 4.629, 5.928], [5.634, 1.477, 6.295], [7.288, 1.22, 8.486], [9.019, 0.616, 17.44], [9.772, 1.103, 6.434], [10.436, 0.833, 9.609], [5.046, 8.304, 6.875], [3.22, 8.6, 8.605], [7.917, 7.432, 10.904], [7.928, 7.398, 9.258], [6.85, 6.189, 6.438], [1.704, 8.891, 9.251], [0.929, 5.877, 7.662], [10.278, 2.436, 5.635], [7.246, 8.418, 14.474], [7.044, 1.832, 6.99], [0.41, 10.182, 19.23], [3.128, 3.022, 21.873], [3.198, 10.36, 16.273], [1.879, 6.514, 23.46], [5.982, 4.768, 23.884], [3.312, 8.068, 16.119], [0.325, 1.508, 18.262], [0.733, 4.765, 23.886], [1.88, 3.016, 23.46], [4.419, 0.861, 20.207], [8.377, 3.016, 21.874], [7.074, 0.424, 19.103], [9.678, 6.2, 18.385], [9.791, 8.264, 22.356], [7.129, 3.017, 23.46], [8.801, 5.102, 15.967], [2.792, 3.38, 19.737], [0.735, 8.265, 23.88], [4.542, 8.268, 22.355], [5.656, 10.018, 22.07], [1.909, 5.098, 19.634], [5.589, 4.553, 18.268], [1.117, 3.46, 12.653], [0.734, 1.267, 23.883], [8.376, 6.519, 21.873], [9.392, 1.44, 20.072], [9.589, 3.229, 18.13], [4.573, 6.503, 15.86], [3.176, 4.77, 23.832], [8.289, 6.652, 19.816], [0.405, 6.513, 22.07], [7.465, 2.461, 15.461], [0.707, 3.396, 15.471], [1.741, 7.863, 19.217], [5.323, 9.921, 19.157], [9.646, 8.167, 20.274], [0.407, 3.017, 22.07], [3.126, 10.016, 21.872], [4.498, 6.328, 18.043], [9.792, 4.764, 22.357], [4.411, 4.742, 20.201], [7.068, 5.066, 19.5], [7.07, 1.229, 17.13], [7.222, 8.348, 19.328], [8.426, 1.27, 23.831], [1.878, 10.015, 23.457], [10.42, 4.669, 16.954], [1.798, 1.601, 19.76], [3.15, 10.12, 14.328], [9.792, 1.267, 22.356], [5.984, 1.266, 23.885], [7.128, 6.517, 23.459], [8.352, 3.242, 19.747], [3.176, 8.267, 23.83], [3.29, 6.558, 19.688], [3.176, 1.268, 23.825], [5.902, 4.87, 16.292], [8.423, 4.768, 23.828], [4.542, 4.768, 22.356], [9.436, 4.76, 20.364], [8.427, 8.267, 23.832], [8.376, 10.018, 21.874], [8.818, 9.837, 19.359], [5.656, 3.017, 22.071], [3.127, 6.517, 21.873], [5.985, 8.269, 23.883], [3.347, 9.916, 18.306], [0.403, 10.016, 22.07], [4.281, 8.366, 20.224], [4.544, 1.267, 22.354], [7.13, 10.017, 23.461], [5.655, 6.519, 22.069], [6.491, 7.017, 15.035], [7.899, 9.319, 15.646], [8.477, 8.057, 13.435], [1.56, 3.232, 17.783], [2.916, 3.318, 16.591], [3.144, 4.912, 15.957], [5.114, 7.145, 11.592], [1.164, 0.358, 16.693], [6.156, 9.232, 13.612], [9.917, 9.888, 15.736], [3.642, 6.477, 14.049], [5.571, 9.024, 11.736], [0.558, 5.532, 14.217], [0.366, 7.5, 18.167], [4.194, 5.569, 12.108], [1.062, 6.471, 16.841], [0.622, 8.581, 14.873], [2.282, 10.067, 19.926], [7.343, 4.853, 14.727], [1.756, 6.992, 14.919], [9.774, 8.718, 17.574], [5.417, 0.076, 17.118], [6.837, 2.858, 18.261], [4.024, 3.275, 18.1]]}, "structure_after_r2SCAN": {"cell_angstrom": [10.5, 10.5, 29.0], "elements": "Si O Si O Si O Si Si O O O Si O Si O O O Si O O O O Si O Si O O O O Si O O O O O O Si Si Si Si Si O O O O O Si O O O O O O O O O Si O O O Si Si O O O Si O Si O O Si Si O O Hf Hf O O Hf O Hf O O O O Hf Hf O Hf O Hf O O Hf O O O O O Hf O Hf O O O O Hf O O O O Hf O O Hf O O Hf Hf O O Hf O Hf Hf O Hf O O O Hf O O O Hf O O O O O O Hf Hf O O O O O Ge O O O O Zr O Zr O Ge Zr O O Zr Zr Zr O O O O", "tags": "010100001111110111111101100110010010111010000111100000100001010011010010121221122121122112221112211121211111221211112211122212121221221222121222111111111111111111111111", "positions_angstrom": [[3.743, 9.258, 7.212], [3.761, 9.765, 11.476], [0.996, 9.025, 6.37], [5.537, 2.246, 10.85], [5.669, 6.847, 7.378], [3.729, 0.395, 7.425], [1.188, 6.043, 6.051], [9.689, 3.949, 5.819], [9.44, 0.549, 14.021], [10.117, 6.635, 11.905], [9.03, 0.189, 10.225], [7.726, 10.349, 9.305], [1.25, 7.645, 10.145], [1.617, 2.184, 11.452], [6.398, 7.084, 8.803], [5.604, 3.761, 13.071], [7.277, 1.666, 12.633], [5.75, 2.243, 12.441], [0.383, 5.037, 9.954], [6.433, 9.941, 10.14], [4.361, 4.511, 10.343], [3.266, 1.567, 15.497], [3.985, 4.706, 6.172], [9.27, 3.169, 13.484], [3.381, 0.199, 12.749], [5.349, 4.508, 5.246], [6.988, 3.467, 7.08], [0.308, 2.065, 10.502], [1.978, 0.947, 12.425], [10.188, 5.199, 8.485], [9.614, 4.097, 7.446], [4.606, 1.259, 13.032], [8.946, 6.193, 8.769], [3.477, 3.138, 6.41], [2.166, 5.901, 11.806], [4.702, 2.614, 8.492], [8.434, 1.748, 13.768], [8.578, 6.881, 12.305], [4.356, 2.956, 10.014], [4.295, 1.884, 7.108], [0.334, 3.702, 13.785], [2.595, 9.152, 6.062], [4.532, 5.652, 7.422], [8.241, 4.316, 5.114], [0.747, 9.041, 7.981], [2.886, 2.437, 10.492], [0.876, 6.273, 10.939], [8.218, 8.891, 8.616], [7.812, 5.6, 12.919], [8.18, 1.117, 6.076], [0.695, 7.567, 5.703], [9.844, 1.242, 8.085], [0.072, 10.287, 5.882], [0.232, 5.026, 5.233], [1.234, 10.341, 9.872], [2.716, 5.594, 5.647], [6.854, 4.629, 5.928], [5.634, 1.477, 6.295], [7.288, 1.22, 8.486], [9.006, 0.361, 17.107], [9.772, 1.103, 6.434], [10.396, 0.787, 9.596], [5.046, 8.304, 6.875], [3.22, 8.6, 8.605], [7.871, 7.465, 10.911], [7.936, 7.395, 9.248], [6.85, 6.189, 6.438], [1.704, 8.891, 9.256], [0.929, 5.877, 7.662], [10.278, 2.436, 5.635], [7.079, 8.466, 14.346], [7.044, 1.832, 6.99], [0.305, 9.816, 18.825], [3.071, 2.678, 21.467], [3.148, 10.11, 15.953], [1.822, 6.17, 23.053], [5.925, 4.424, 23.477], [3.238, 7.839, 15.945], [0.243, 1.207, 17.939], [0.675, 4.421, 23.48], [1.822, 2.672, 23.053], [4.421, 0.614, 19.828], [8.32, 2.672, 21.468], [6.985, 0.041, 18.601], [9.528, 5.892, 18.021], [9.734, 7.92, 21.949], [7.072, 2.673, 23.054], [8.77, 4.684, 15.72], [2.738, 3.006, 19.326], [0.678, 7.921, 23.474], [4.484, 7.924, 21.949], [5.599, 9.674, 21.664], [1.843, 4.749, 19.226], [5.516, 4.122, 17.87], [1.275, 3.376, 12.516], [0.677, 0.923, 23.476], [8.319, 6.175, 21.467], [9.298, 1.085, 19.702], [9.554, 2.944, 17.797], [4.61, 6.387, 15.722], [3.118, 4.426, 23.425], [8.126, 6.282, 19.435], [0.348, 6.169, 21.664], [7.503, 2.159, 15.084], [0.785, 3.048, 15.215], [1.651, 7.556, 18.964], [5.19, 9.631, 18.782], [9.608, 7.781, 19.809], [0.35, 2.673, 21.663], [3.069, 9.672, 21.466], [4.526, 6.013, 17.773], [9.735, 4.42, 21.95], [4.337, 4.371, 19.806], [6.961, 4.673, 19.145], [7.024, 0.77, 16.644], [7.132, 8.008, 19.006], [8.369, 0.926, 23.425], [1.821, 9.671, 23.05], [10.419, 4.444, 16.705], [1.708, 1.237, 19.452], [3.206, 9.748, 14.025], [9.735, 0.923, 21.95], [5.927, 0.922, 23.479], [7.071, 6.173, 23.052], [8.263, 2.904, 19.325], [3.119, 7.923, 23.424], [3.208, 6.202, 19.313], [3.119, 0.924, 23.418], [5.899, 4.659, 15.934], [8.366, 4.424, 23.422], [4.484, 4.424, 21.95], [9.34, 4.423, 19.976], [8.37, 7.923, 23.425], [8.319, 9.674, 21.468], [8.718, 9.513, 18.963], [5.598, 2.673, 21.665], [3.07, 6.173, 21.467], [5.928, 7.925, 23.476], [3.213, 9.666, 17.98], [0.346, 9.672, 21.664], [4.202, 8.044, 19.83], [4.487, 0.923, 21.948], [7.073, 9.673, 23.054], [5.598, 6.175, 21.662], [6.333, 7.214, 15.07], [7.649, 9.55, 15.427], [8.438, 8.0, 13.513], [1.494, 2.886, 17.497], [2.698, 3.041, 16.151], [2.994, 4.71, 15.764], [5.085, 6.929, 11.466], [1.068, 0.078, 16.336], [6.121, 9.158, 13.254], [9.928, 9.632, 15.418], [3.692, 6.248, 13.944], [5.479, 8.838, 11.432], [0.446, 5.269, 14.168], [0.183, 7.264, 17.988], [4.121, 5.433, 12.072], [0.982, 6.295, 16.653], [0.655, 8.322, 14.608], [2.134, 9.685, 19.577], [7.327, 4.417, 14.474], [1.758, 6.723, 14.749], [9.6, 8.402, 17.18], [5.236, -0.22, 16.722], [6.792, 2.5, 17.806], [3.932, 2.913, 17.67]]}, "run_times": ["melt and quench of 2 cells with the learned potential PET-MAD, 64 runs (168 atoms): 2,061 to 4,903 s each on 4 vCPUs (AMD EPYC, Intel Xeon).", "r²SCAN relaxation, 128 runs (168 atoms): 101 to 600 s each on 16 vCPUs (AMD EPYC, Intel Xeon).", "HSE06 single point, 4 runs (168 atoms): 434 to 776 s each on 16 vCPUs (AMD EPYC, Intel Xeon)."]}